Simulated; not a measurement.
{"formula": "AuAlCr4S8", "space_group": "F-43m", "property": "band gap and magnetic moments under pressure", "method": {"name": "r²SCAN, from cells of slightly less and more volume with the shape and atoms relaxed, at 0 K", "program": "dft", "known_error": "In our tests of r²SCAN on nine mostly stiff crystals without moments, the gap's dE/d ln V was on average 1.0 eV from the measured one and its dE/dP 7 meV per GPa, though a soft crystal's error per GPa can be many times that, and those tests say nothing of a magnet's slopes."}, "notes": ["The slopes leave out spin–orbit coupling, which can change them.", "The remaining notes are on the crystal's structure and ground state.", "r²SCAN can choose the wrong magnetic order, or give one to a crystal that really has none."], "caution": "The crystal's structure or ground state is in some doubt; see the notes after the results.", "values": {"gap_slope_with_pressure_meV_per_GPa": -26.8, "gap_slope_with_log_volume_eV": 2.61, "least_direct_gap_slope_with_log_volume_eV": 2.28, "log_moment_slope_with_log_volume": 0.43, "hydrostatic_bulk_modulus_GPa": 97.4}, "structure": {"cell": {"a": 10.063}, "sites": [["Au", "4a", 0, 0, 0], ["Al", "4c", 0.25, 0.25, 0.25], ["Cr", "16e", 0.6276, 0.6276, 0.6276], ["S", "16e", 0.3817, 0.3817, 0.3817], ["S", "16e", 0.8614, 0.8614, 0.8614]], "relaxed_in": "r²SCAN", "starting_structure": "a guess, made by putting other elements into another crystal's structure, and relaxing or resizing it with learned potentials"}, "ground_state": {"method": "r²SCAN", "program": "dft", "energy_above_hull_meV_per_atom": 12, "band_gap_eV": 1.38, "band_gap_with_spin_orbit_eV": 1.34, "magnetic_order": "antiferromagnetic"}, "notes_on_the_results": {"notes": ["With 2% less and more volume (steps of 0.02 in ln V), and the shape and atoms relaxed, in the same magnetic order, the pressure changes by +2.03 and −1.86 GPa, which is a bulk modulus of 97.4 GPa.", "The r²SCAN gap changes by −56 meV when squeezed and by +49 meV when stretched, so dE/d ln V is 2.61 eV and dE/dP is −26.8 meV per GPa.", "The least direct gap changes by −49 meV when squeezed and by +42 meV when stretched, so its dE/d ln V is 2.28 eV and its dE/dP is −23.4 meV per GPa.", "The integral of the spin density's size, which is 0.97 μB per atom, changes by −0.85% when squeezed and by +0.86% when stretched, so d ln m/d ln V is 0.43.", "The remaining notes are on the crystal's structure and ground state.", "In its magnetic order, a distortion strains the crystal by up to 0.3%, which is averaged out in the structure that is given.", "Without a U, the gap in r²SCAN of a compound with moments on an open d shell can be several times too narrow."]}, "run_times": {"this_property": ["r²SCAN relaxation in a fixed cell, 5 runs (28 atoms, 72 k-points, spin-polarised): from 28 s (1 step) to 62 s (4 steps) on 16 vCPUs (AMD EPYC), summing to 3.6 min.", "r²SCAN single point with band energies, 3 runs (28 atoms, 72 k-points, bands at 22 k-points, spin-polarised): 26 to 33 s each on 16 vCPUs (AMD EPYC), summing to 90 s.", "Together these used 82 vCPU-minutes."]}}